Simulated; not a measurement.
{"formula": "Cu2MnAlTe4", "space_group": "I-42m", "property": "magnetocrystalline anisotropy and orbital moments", "method": {"name": "r²SCAN with spin–orbit coupling, in the projected form, by second variation, summed by tetrahedra", "program": "dft", "known_error": "On 20 ferromagnetic metals in our tests, given their measured structures and orders, it had the measured easy direction for 16 and the anisotropy constant within a factor of two for 10, but another order can reverse its sign. r²SCAN has no unique form for spins that can tilt. On 60 random magnets with small cells, in the DFT code but with smearing, older PAW data and coarser k-meshes, the spin–orbit part in its multicollinear form, which we trust less, differed from the projected form's by a median of 21%, and had the other sign for 6. In the projected form, second variation came within 10% of self-consistent runs for 56 of the 58 of those that had both."}, "notes": ["The anisotropy is for 0 K, and includes the dipolar energy. We haven't tested the orbital moments against measurements.", "The remaining notes are on the crystal's structure and ground state.", "r²SCAN+rVV10 can give a metal moments that are too large, or that the real one lacks, and can choose the wrong order."], "caution": "Some of these results are doubtful; see the notes after them.", "values": {"anisotropy_constant_MJ_per_m3": 0.05, "anisotropy_energy_meV_per_magnetic_atom": 0.068, "easy_axis": "c", "direction_is_clear_of_the_k_point_error": false, "spin_magnetisation_T": 0.21, "orbital_moments_μB": {"spins along c": {"Cu": -0.003, "Mn": 0.042, "Te": 0.02}, "spins along a": {"Cu": -0.008, "Mn": 0.034, "Te": 0.021}}}, "structure": {"cell": {"a": 6.026, "c": 11.99}, "sites": [["Cu", "4d", 0, 0.5, 0.25], ["Mn", "2a", 0, 0, 0], ["Al", "2b", 0, 0, 0.5], ["Te", "8i", 0.2464, 0.2464, 0.3682]], "relaxed_in": "r²SCAN+rVV10", "starting_structure": "a calculated one from the Alexandria database"}, "ground_state": {"method": "r²SCAN+rVV10", "program": "dft", "energy_above_hull_meV_per_atom": 30, "magnetic_order": "ferromagnetic"}, "notes_on_the_results": {"notes": ["Spin–orbit coupling is added to the collinear state by second variation. In r²SCAN the spin moments within atomic spheres are Cu −0.12, Mn 4.21, Te −0.06 μB.", "The easy axis comes out as c. Spins at right angles to it, along a, cost 0.068 meV per magnetic atom more, so K = 0.050 MJ/m³, to within about 0.095 from the k-points and how they are summed. K is too near its error, so which direction is easier isn't settled.", "In meV per magnetic atom, the energy along a less that along c is made of +0.268 from spin–orbit coupling in second variation with smearing, −0.195 from removing the smearing and −0.005 from the dipolar fields between the atoms (without a sample's shape). Half the change in each element's spin–orbit energy is Cu +0.073, Mn +0.045, Al +0.003, Te +0.126. That splits what two elements cause together equally between them, and would add up to the first part if second order were exact. The shares leave out what removing the smearing adds, so they are at best a rough guide to which element causes the anisotropy.", "Orbital moments are means over a site's atoms, projected on orthogonalised (Löwdin) atomic orbitals, in second variation, and positive where parallel to the atom's spin.", "The anisotropy field 2|K|/M would be 0.59 T and the hardness 1.17, but no field, magnetic hardness or energy product is given as a value, since K's sign isn't settled.", "The dipolar part is summed over the spin density of the run without spin–orbit coupling. It leaves out each atom's field on itself, taking an atom to be all the points that lie nearest to it. With touching spheres as the atoms, it would be −0.004 meV per magnetic atom, in place of −0.005.", "In its projected form, r²SCAN sees the spin density only along the direction that is being tested, so a tilt of the spins away from that direction has no exchange field.", "The finest k-mesh has 5,832 points. The directions' energies are summed on it by tetrahedra, which have no smearing but converge more slowly with the k-mesh. The density, the spin and orbital moments and the elements' shares have a Gaussian smearing of 0.1 eV. The PAW data and the cutoff, of 528 eV, are the defaults of the DFT code."]}, "run_times": {"this_property": ["r²SCAN single point (8 atoms, 6×6×6 k-mesh, spin-polarised): 47 s on 4 vCPUs (Intel Xeon).", "NumPy and SciPy, dipolar sum over the spin density: 7 s on 4 vCPUs (Intel Xeon).", "r²SCAN single point with force-theorem magnetic anisotropy, continued from the converged state, 2 runs (8 atoms, 6×6×6 k-mesh, spin-polarised): 4.9 min (12×12×12 k-mesh for the non-self-consistent bands) and 9.7 min (18×18×18 k-mesh for the non-self-consistent bands) on 4 vCPUs (Intel Xeon).", "Together these used 62 vCPU-minutes."]}}